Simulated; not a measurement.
{"formula": "YCoC", "space_group": "P4/mmm", "property": "electric field gradients and quadrupole couplings", "method": {"name": "r²SCAN", "program": "dft", "known_error": "In our tests on 74 crystals, none a known magnet or with a U, 83 quadrupole couplings lay typically 10% from the measured ones, but small ones can be far off, and in four salts with nearly degenerate d orbitals Fe's Mössbauer splittings were mostly 1.6 to 3 times too large."}, "notes": ["The gradients are for atoms at rest. Vzz is the tensor's principal value of largest size. A coupling is the size of eQVzz/h, for the isotope's tabulated quadrupole moment Q (Stone, IAEA, INDC(NDS)-0833, 2021).", "The gradients are those of the magnetic state, whose order, uneven filling of the orbitals or slight distortion can give a site a gradient or an asymmetry that the structure's symmetry forbids. Where it makes a site's atoms differ, the largest is given. An NQR line leaves out the hyperfine field of that order, which would split it.", "The remaining notes are on the crystal's structure and ground state.", "r²SCAN puts the magnetic metals Cr, Fe and Co too low in energy beside many of their compounds, so one that has been made can seem unstable, most of all where that element is among its competing phases.", "r²SCAN can give a metal moments that are too large, or that the real one lacks, and can choose the wrong order."], "caution": "Some of these results are doubtful; see the notes after them.", "values": {"sites": {"Y": {"Vzz_1e21_V_per_m2": 15.0, "asymmetry": 0.0}, "Co": {"Vzz_1e21_V_per_m2": -8.21, "asymmetry": 0.0, "Vzz_axis": "along c (towards a neighbouring C)", "isotope": "59Co", "quadrupole_coupling_size_MHz": 83.3, "highest_NQR_line_MHz": 17.9}, "C": {"Vzz_1e21_V_per_m2": -2.74, "asymmetry": 0.0}}}, "structure": {"cell": {"a": 3.563, "c": 3.624}, "sites": [["Y", "1a", 0, 0, 0], ["Co", "1d", 0.5, 0.5, 0.5], ["C", "1c", 0.5, 0.5, 0]], "relaxed_in": "r²SCAN", "starting_structure": "a calculated one from the Alexandria database"}, "ground_state": {"method": "r²SCAN", "program": "dft", "energy_above_hull_meV_per_atom": 67, "magnetic_order": "antiferromagnetic"}, "notes_on_the_results": {"notes": ["By Löwdin's projections, Co's d orbitals hold 7.67 electrons, and dxy + dx²−y² − (dxz + dyz)/2 − dz² is +0.55, with z along the axis of Vzz. These counts move charge from anions to cations, so they compare only between sites with like neighbours, and to about 0.03 electron. A positive imbalance makes Vzz more positive, but uneven p orbitals, which aren't counted, often outweigh it.", "At Y and C, a coarser mesh of k-points may change the gradient by up to a quarter, or by 0.04 × 10²¹ V/m² where it is small.", "The remaining notes are on the crystal's structure and ground state.", "The crystal lies 67 meV per atom above another structure of this formula, one from the Materials Project in space group P4_2/mmc."]}, "run_times": {"this_property": ["r²SCAN single point with electric field gradients, 2 runs (6 atoms, spin-polarised): 10 s (2,025 k-points) and 14 s (16×16×16 k-mesh) on 16 vCPUs (AMD EPYC).", "r²SCAN single point (6 atoms, 10×10×10 k-mesh, spin-polarised): 46 s on 4 vCPUs (Intel Xeon).", "Together these used 9.5 vCPU-minutes."]}}